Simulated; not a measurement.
{"formula": "Y6Se5S", "space_group": "C2/m", "property": "electric field gradients and quadrupole couplings", "method": {"name": "r²SCAN", "program": "dft", "known_error": "In our tests on 74 crystals, 83 quadrupole couplings of various elements lay typically 10% from the measured ones, and within 25% four times in five, though small ones can be far off."}, "notes": ["The gradients are for atoms at rest. Vzz is the tensor's principal value of largest size. A coupling is the size of eQVzz/h, for the isotope's tabulated quadrupole moment Q (Stone, IAEA, INDC(NDS)-0833, 2021). A site's number counts its element's sites in the structure's order."], "caution": "Some of these results are doubtful; see the notes after them.", "values": {"sites": {"Y1": {"Vzz_1e21_V_per_m2": -1.22, "asymmetry": 0.24}, "Y2": {"Vzz_1e21_V_per_m2": -1.08, "asymmetry": 0.5}, "Se1": {"Vzz_1e21_V_per_m2": 3.79, "asymmetry": 0.63}, "Se2": {"Vzz_1e21_V_per_m2": -2.52, "asymmetry": 0.2}, "Se3": {"Vzz_1e21_V_per_m2": -0.97, "asymmetry": 0.21}, "S": {"Vzz_1e21_V_per_m2": 0.22, "asymmetry": 0.51, "Vzz_axis": "at 72° to its shortest bond (to Y)", "isotope": "33S", "quadrupole_coupling_size_MHz": 0.37, "highest_NQR_line_MHz": 0.193}}}, "structure": {"cell": {"a": 7.024, "b": 12.164, "c": 7.016, "beta": 109.31}, "sites": [["Y", "4i", 0.2695, 0, 0.7356], ["Y", "8j", 0.2314, 0.3451, 0.7322], ["Se", "2a", 0, 0, 0], ["Se", "4g", 0, 0.3271, 0], ["Se", "4h", 0, 0.1656, 0.5], ["S", "2d", 0, 0.5, 0.5]], "relaxed_in": "r²SCAN", "starting_structure": "a calculated one from the Alexandria database"}, "ground_state": {"method": "r²SCAN", "program": "dft", "energy_above_hull_meV_per_atom": 0, "magnetic_order": "none"}, "notes_on_the_results": {"notes": ["By Löwdin's projections, S's p orbital along the axis of Vzz holds 1.52 electrons, and the two across it 1.52 each on average. These counts move charge from anions to cations, so they compare only between sites with like neighbours, and to about 0.03 electron. In our tests an imbalance of under 0.2 electron followed the gradient poorly.", "At Y1, Y2, Se1, Se2 and Se3, a coarser mesh of k-points may change the gradient by up to a quarter, or by 0.04 × 10²¹ V/m² where it is small."]}, "run_times": {"this_property": ["r²SCAN single point with electric field gradients, 2 runs (12 atoms): 14 s (288 k-points) and 22 s (9×9×9 k-mesh) on 16 vCPUs (AMD EPYC).", "r²SCAN single point (12 atoms, 288 k-points): 21 s on 16 vCPUs (AMD EPYC).", "Together these used 15 vCPU-minutes."]}}